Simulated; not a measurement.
{"formula": "La2Ni3InGe4", "space_group": "P-4m2", "property": "plasma frequency and Fermi velocity", "method": {"name": "r²SCAN", "program": "The DFT code and BoltzTraP2 26.3.1", "known_error": "In our tests on 28 metals, its plasma frequencies missed the measured ones by 13% in the median and were mostly too high, most of all in the magnets Fe and FeSn, at 1.7 and 2.6 times the measured."}, "notes": ["BoltzTraP2 interpolated the bands from 276 irreducible k-points. The sums over the Fermi surface are at 300 K, without spin–orbit coupling. The plasma frequency is Drude's, unscreened. All electrons are taken to have one mean free path λ, which isn't calculated. Correlations that make electrons heavier are left out."], "structure": {"cell": {"a": 4.235, "c": 10.284}, "sites": [["La", "2g", 0, 0.5, 0.2674], ["Ni", "1a", 0, 0, 0], ["Ni", "2g", 0, 0.5, 0.6121], ["In", "1b", 0.5, 0.5, 0], ["Ge", "1c", 0.5, 0.5, 0.5], ["Ge", "1d", 0, 0, 0.5], ["Ge", "2g", 0, 0.5, 0.8432]], "relaxed_in": "r²SCAN", "starting_structure": "a calculated one from the Alexandria database"}, "values": {"plasma_frequency_eV": 3.94, "rms_fermi_velocity_1e5_m_per_s": 5.0, "resistivity_times_mean_free_path_1e-16_ohm_m2": 17.2, "lowest_plasma_frequency_eV": 2.29, "highest_plasma_frequency_eV": 4.54, "resistivity_times_mean_free_path_along_best_axis_1e-16_ohm_m2": 13.3, "resistivity_times_mean_free_path_along_worst_axis_1e-16_ohm_m2": 41.5}, "ground_state": {"method": "r²SCAN", "program": "dft", "energy_above_hull_meV_per_atom": 40, "magnetic_order": "none"}, "notes_on_the_results": {"notes": ["The plasma frequency is 4.54 eV in the ab plane and 2.29 along c, with a root mean square of 3.94. On their own k-mesh, these sums have 0.44 states per eV and atom at the Fermi level.", "The resistivity times λ is 13.3 × 10⁻¹⁶ Ω m² in the ab plane and 41.5 along c, with a harmonic mean of 17.2."]}, "run_times": {"this_property": ["r²SCAN single point with band energies (10 atoms, 256 k-points, bands at 50 k-points): 26 s on 4 vCPUs (AMD EPYC).", "r²SCAN single point with band energies, 4 runs (10 atoms, 256 k-points): from 15 s (bands at 126 k-points) to 29 s (bands at 320 k-points) on 16 vCPUs (AMD EPYC), summing to 92 s.", "BoltzTraP2, band interpolation and Boltzmann transport, 3 runs (10 atoms, 5 bands): from 4 s (50 irreducible k-points) to 5 s (276 irreducible k-points) on 4 vCPUs (AMD EPYC), summing to 14 s.", "Together these used 27 vCPU-minutes."]}}